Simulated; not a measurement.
{"property": "binding of a point defect to a dislocation", "host": "AlN", "host_structure": "wurtzite", "dislocation": "threading edge (a-type) dislocation", "burgers_vector": "1/3⟨11-20⟩, 3.11 Å long", "line": "[0001]", "glide_plane": "{1-100}", "form": "4 ring (rings as seen along the line)", "defect": "interstitial N", "series": ["Interstitials at the threading edge (a-type) dislocation (4 ring) in AlN, by defect", "Interstitial N at the dislocations of AlN, by dislocation"], "definition": "The defect's energy in the perfect crystal less that at its best place found at the core, each over the same cell without it, so that a positive value means attraction. The defect is defined by the atoms added and removed, and may take any shape. The main value has the Fermi level at the middle of each method's own gap, and on each side the charge that HSE06 makes stable there, among those found. The cores' own bands keep their filling.", "cell": "A periodic cell of 680 atoms, 10.0 Å long along the line, has two straight dislocations of opposite sign. Each lies 18 Å from the nearest other, and the cell was strained to cancel its mean stress, except along the line. One dislocation takes the defect.", "method": "Plane-wave PAW DFT in our DFT code, at 0 K, with no vibrations or spin–orbit coupling. Every run has a cutoff of 330 eV (the middle of its fade, and below the program's default for many elements) and Gaussian smearing of 0.01 eV. r²SCAN relaxed the structures, at its own lattice. The values in HSE06 and a dielectric-dependent r²SCAN hybrid (23.6% exact exchange, which is 1/ε∞ in r²SCAN) are single points on those. Each supercell's energy follows our DFT code's search for lower electronic states, magnetic ones included. The reference is a perfect supercell of 672 atoms with the same length along the line. Forces are under 0.02 eV/Å, at the k-point (¼, ¼, ¼). Charged cells have Kumagai and Oba's correction, with r²SCAN's static permittivity (a mean of 8.2), and the two cells are aligned by the potential at the atoms farthest from the cores. A charge counts only where our own test finds its carriers bound to the defect, and not spread through the cell or along a core. A carrier that only a hybrid's own relaxation would trap is missed.", "search": "At the core the learned potential PET-MAD made 96 relaxations, from unlike hollows and other places and from random leaps. At each charge of the main search another learned potential relaxed 76 starts. In 384 more in all, the interstitial had changed places with a near atom. DFT relaxed 40 structures: the lowest of those, and at other charges its own lowest and some with a bond opened. The perfect crystal was searched likewise, with 35 in DFT.", "known_errors": "This kind of calculation missed its small check against measurements. In Si, r²SCAN binds neutral O 44% and neutral B 90% more strongly than measured, and neutral Au 53% more weakly, though measurements average over sites. A weaker check of sites, mostly against images of nitride alloys, passed with 9 of 10: in eight cases in GaN, AlN and diamond (four from one experiment) r²SCAN puts the solute on the observed side of the core, as its size alone would, and in GaN it picks the dislocation that gathers more Al, but not the one that gathers more Mg. Binding energies in other hosts, and the charge levels, are unchecked. In 15 repeats, a cell with 1.8 times the atoms changed r²SCAN's binding by 0.025 eV (3%) on average, and by up to 0.08 eV (20%) for a charged dopant in GaAs. In 5, a longer line changed it by 0.016 eV (1%) on average. In 29 random cases, two searches from different seeds, one twice as wide and neither with exchanges of atoms, gave main values within 0.05 eV in 25. For a vacancy and an interstitial in SiC they differed by 0.6 and 0.7 eV (19 and 66%). In 6 cases the energy at some charge differed by over 0.1 eV, so the other charges and the levels are less sure. On 67 bindings in 14 semiconductors, r²SCAN in VASP differed by 0.024 eV (2%) on average, and at most by 0.18 eV (43%), for Cu in InP. That leaves out five in which VASP ended in another spin state, and those in which it gave no value. In 58 tests of r²SCAN, PBEsol and RPBE on small cells, these settings gave forces within 0.5% of those at 600 eV with the default cores.", "charge": {"at_the_core": -1, "in_the_perfect_crystal": -1}, "binding_energy_eV": {"r²SCAN": 5.35, "HSE06": 5.33, "dielectric-dependent r²SCAN hybrid": 5.67}, "agreement": "All find attraction. They span 0.34 eV, or 6% of their mean size.", "by_charge": {"+3": {"r²SCAN at the core": "3 N + 1 Al at 0.62–2.10 Å from the defect's middle, 0.0 μB", "r²SCAN in the perfect crystal": "2 N + 1 Al at 1.01–1.52 Å from the defect's middle, 0.1 μB, and metastable, as freeing carriers to a band gains 0.52 eV"}, "+2": {"r²SCAN at the core": "3 N + 1 Al at 0.39–1.68 Å from the defect's middle, 1.0 μB", "r²SCAN in the perfect crystal": "2 N at 0.59–0.70 Å from the defect's middle, 1.0 μB, and metastable, as freeing carriers to a band gains 0.07 eV"}, "+1": {"r²SCAN at the core": "2 N + 1 Al at 1.17–1.98 Å from the defect's middle, 0.0 μB", "r²SCAN in the perfect crystal": "2 N at 0.59–0.68 Å from the defect's middle, 2.0 μB", "binding_eV": {"r²SCAN": 3.9, "HSE06": 3.96}}, "0": {"r²SCAN at the core": "2 N at 0.55–0.91 Å from the defect's middle, 1.0 μB", "r²SCAN in the perfect crystal": "a central N with 1 N + 2 Al at 1.37–1.85 Å, 1.0 μB", "binding_eV": {"r²SCAN": 4.62, "HSE06": 4.58}}, "−1": {"r²SCAN at the core": "2 N at 0.61–0.91 Å from the defect's middle, 0.0 μB", "r²SCAN in the perfect crystal": "a central N with 1 N + 4 Al at 1.51–2.01 Å, 0.0 μB", "binding_eV": {"r²SCAN": 5.35, "HSE06": 5.33}}, "−2": {"r²SCAN at the core": "2 N + 1 Al at 0.85–1.95 Å from the defect's middle, 1.0 μB, but not stable while the clean core is neutral, so the core itself may hold these carriers", "r²SCAN in the perfect crystal": "a central N with 3 Al + 1 N at 1.78–2.09 Å, 1.0 μB, and metastable, as freeing carriers to a band gains 0.15 eV"}, "−3": {"r²SCAN at the core": "a central Al with 4 N at 1.85–2.22 Å, 0.0 μB, but not stable while the clean core is neutral, so the core itself may hold these carriers", "r²SCAN in the perfect crystal": "a central N with 5 Al at 1.78–2.02 Å, 0.0 μB"}}, "charge_levels": {"about": "Transitions between the charges that count, in eV above the perfect crystal's valence edge, so with no shallow, hydrogen-like ones. HSE06 has only the charges that r²SCAN makes stable in or near its gap, at the core or in the crystal. The core's are given only within the window in which the clean core stays neutral, as judged by the clean array's bands and by opening a bond to trap two carriers, with like trials of one. Here it's narrowed by a deeper trap, which separate runs found by relaxing a guest's charged form without the guest.", "r²SCAN": {"crystal's_gap": 4.91, "in_the_perfect_crystal": {"+1/0": 1.67, "0/−1": 2.13, "−1/−3": 4.38}, "window": [0.56, 3.09], "at_the_core": {"+3/+2": 0.65, "+2/+1": 0.67, "+1/0": 0.95, "0/−1": 1.4}, "binding_eV_with_the_Fermi_level_at_the_window's_ends": [4.1, 5.35]}, "HSE06": {"crystal's_gap": 5.59, "in_the_perfect_crystal": {"+2/+1": 0.4, "+1/0": 2.19, "0/−1": 2.71, "−1/−3": 4.99}, "window": [0.63, 3.72], "at_the_core": {"+3/+2": 1.26, "+2/+1": 1.33, "+1/0": 1.57, "0/−1": 1.96}, "binding_eV_with_the_Fermi_level_at_the_window's_ends": [5.29, 5.33]}}, "by_place": {"about": "r²SCAN's binding at each unlike place that it relaxed, with the charge −1 there and in the perfect crystal.", "columns": ["x from the core's middle (Å)", "y", "the clean site's volume (% over the crystal's)", "nearest atoms", "binding (eV)"], "rows": [[0.0, 0.3, 7.8, "2 N at 0.61–0.91 Å from the defect's middle", 5.35], [-0.2, 0.3, 7.8, "2 N + 1 Al at 0.63–2.07 Å from the defect's middle", 5.33], [-0.2, 0.3, 7.8, "2 N + 1 Al at 0.75–2.03 Å from the defect's middle", 5.33], [0.1, 0.3, 7.8, "2 N + 1 Al at 0.73–1.65 Å from the defect's middle", 4.89], [0.1, 0.3, 7.8, "2 N + 1 Al at 0.71–1.79 Å from the defect's middle", 4.89]]}, "structures_in_r²SCAN": {"about": "Of the main states. Atoms are given in Å from the middle of the defect, with z along the line, and at the core y normal to {1-100}. The crystal's nearest neighbours are 1.89 Å apart. An interstitial's clean site is the six nearest atoms of the clean cell.", "clean_core": {"period_ang": 4.98, "in_4.98_ang_of_line": {"rings_of_3_4_5_or_7_atoms": {"4": 2}, "atoms_without_their_four_usual_neighbours": {"Al bonded to 5 N": 1, "N bonded to 5 Al": 1}}, "shortest_and_longest_bonds_ang": {"Al–N": [1.82, 2.23]}, "least_and_greatest_bond_angle_deg": [71, 149]}, "at_the_core": {"ang_from_the_core's_middle": 0.3, "side": "level with its middle", "clean_site's_Voronoi_volume_percent_over_the_crystal's": 7.8, "electron's_potential_energy_at_the_clean_site_over_the_far_atoms'_eV": -0.81, "nearest_atoms": "2 N at 0.61–0.91 Å from the defect's middle", "host_atoms_that_moved_over_0.3_bonds": 1, "moment_added_to_the_cell_muB": 0.0, "charge_correction_eV": 0.06, "atoms": ["N -0.48 0.01 0.38", "N 0.73 -0.05 -0.54", "Al -1.28 -1.72 0.41", "Al 1.34 -1.75 0.17", "Al 2.00 1.13 0.20", "Al -2.01 1.17 0.38", "Al 0.13 -0.18 2.40", "Al 0.47 -0.21 -2.44", "N -0.02 -2.81 -0.42", "N 1.32 -1.72 2.02", "N 1.89 1.08 2.09", "N -1.29 -1.68 2.25", "N -2.12 1.20 2.24"]}, "in_the_perfect_crystal": {"nearest_atoms": "a central N with 1 N + 4 Al at 1.51–2.01 Å", "host_atoms_that_moved_over_0.3_bonds": 1, "moment_added_to_the_cell_muB": 0.0, "charge_correction_eV": 0.06, "atoms": ["N 0.00 -0.16 0.22", "N 0.00 0.75 -0.98", "Al -1.54 1.12 0.00", "Al 1.54 1.12 0.00", "Al 0.00 -1.91 0.13", "Al 0.00 0.15 2.21", "N 0.00 -1.80 2.03", "Al 0.00 0.25 -2.72", "N -1.62 1.15 1.92", "N 1.62 1.16 1.92", "N 1.57 -2.60 -0.61", "N -1.57 -2.60 -0.61", "N -3.08 0.19 -0.62", "N 3.08 0.19 -0.62"]}}, "run_times": ["r²SCAN relaxation of the host alone in the dipole's cell, with a search for lower electronic states, in our DFT code (680 atoms): 462 s on 16 vCPUs (AMD EPYC).", "a search of a defect's sites and shapes, with the learned potential PET-MAD, 2 runs (672 to 680 atoms): 382 to 576 s each on 16 vCPUs (AMD EPYC, Intel Xeon).", "r²SCAN relaxation of the defect in the dipole's cell, with a search for lower electronic states, in our DFT code, 40 runs (681 atoms): 23 to 183 s each on one H100.", "relaxations with a learned potential, and not DFT, 26 runs (673 to 681 atoms): 9 to 70 s each on one shared H100.", "HSE06 single point of the defect in the dipole's cell, with a search for lower electronic states, in our DFT code, 7 runs (681 atoms): 40 to 44 s each on one H100.", "HSE06 single point of the host alone in the dipole's cell, with a search for lower electronic states, in our DFT code (680 atoms): 38 s on one H200.", "r²SCAN relaxation of carriers that the clean core traps, in the dipole's cell, with a search for lower electronic states, in our DFT code, 4 runs (680 atoms): 784 to 5,592 s each on 16 vCPUs (AMD EPYC, Intel Xeon).", "r²SCAN relaxation of the host after the guest has left, in the dipole's cell, with a search for lower electronic states, in our DFT code (680 atoms): 2,333 s on 16 vCPUs (Intel Xeon).", "HSE06 single point of carriers that the clean core traps, in the dipole's cell, with a search for lower electronic states, in our DFT code (680 atoms): 1,411 s on 32 vCPUs (Intel Xeon).", "HSE06 single point of the host after the guest has left, in the dipole's cell, with a search for lower electronic states, in our DFT code (680 atoms): 1,830 s on 32 vCPUs (Intel Xeon).", "dielectric-dependent r²SCAN hybrid single point of the defect in the dipole's cell, with a search for lower electronic states, in our DFT code (681 atoms): 56 s on one H100.", "dielectric-dependent r²SCAN hybrid single point of the host alone in the dipole's cell, with a search for lower electronic states, in our DFT code (680 atoms): 60 s on one H200.", "r²SCAN relaxation of the host alone in the perfect supercell, with a search for lower electronic states, in our DFT code (672 atoms): 371 s on 16 vCPUs (AMD EPYC).", "r²SCAN relaxation of the defect in the perfect supercell, with a search for lower electronic states, in our DFT code, 35 runs (673 atoms): 22 to 145 s each on one H100.", "HSE06 single point of the defect in the perfect supercell, with a search for lower electronic states, in our DFT code, 6 runs (673 atoms): 39 to 61 s each on one H100.", "HSE06 single point of the host alone in the perfect supercell, with a search for lower electronic states, in our DFT code (672 atoms): 45 s on one H200.", "dielectric-dependent r²SCAN hybrid single point of the defect in the perfect supercell, with a search for lower electronic states, in our DFT code (673 atoms): 54 s on one H100.", "dielectric-dependent r²SCAN hybrid single point of the host alone in the perfect supercell, with a search for lower electronic states, in our DFT code (672 atoms): 54 s on one H200."]}